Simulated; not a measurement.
{"material": "amorphous SiO₂/largely crystalline HfO₂ with an oxide layer of 75% Sc and 25% La", "family": "dipole layers between amorphous silica and largely crystalline hafnia", "design": {"dopant": "La", "codopant": "Sc", "share": 75}, "added_cations_1e14_per_cm2": {"La": 1.81, "Sc": 5.44}, "method": "Learned potentials made this structure. NEP89 quenched the two films, and PET-MAD relaxed them, and then, with every mass set to 25 u, melted the middle of the stack at 5000 K, held it at 3200 K for 4.5 ps, cooled it to 1400 K in 9 ps and then to 100 K, and relaxed it. r²SCAN at 500 eV (PAW, Γ point, dipole correction) then relaxed it for up to 12 steps, towards 0.12 eV/Å. Atoms tagged 0 stayed where the potentials put them, and those tagged 2 moved as one body. The undoped stacks' and crystalline oxides' values were calculated beforehand in the DFT code, with the same PAW files. A threshold shift is the vacuum step of a blank, which is the same stack with a layer of HfO₂, less this stack's.", "check_against_measurements": "This method missed its check: for six elements, differences between mean shifts were 0.32 V off, where 0.25 was allowed and predicting no change gives 0.44. That supports a large change's direction, and not its size. The other quantities are unchecked. Measured with Sc alone, in other stacks: −0.05 V for a whole film of its oxide, with fixed charge taken out (Adachi et al., ECS Transactions 11(4), 157, 2007).", "limits": "There is no silicon channel, gate metal or fixed charge, and the layer was put at the interface by hand. The potentials have no explicit long-range electrostatics. PET-MAD's energies favour large dipoles more than r²SCAN's do, so it probably exaggerates differences between layers. The slab's free faces can set its gap. The melt's height is fixed by an assumed volume for each oxide, which the added thickness mostly repeats.", "note": "This is one small glass. Its step scatters from glass to glass by 0.6 to 1.2 V, depending on the layer, so only the mean of many is a prediction. A state's shares are as the DFT code divides it among the atoms, and another division would give other shares.", "zero_of_the_shifts": "The blank only adds HfO₂ to HfO₂, which should shift nothing, yet its vacuum step lies 0.26 ± 0.05 V from that of the stack with no layer, for an unknown cause. So the zero of these shifts is unsure by about that much, and those from the blank were mostly more negative than the measured ones.", "threshold_shift_of_all_cells_V": {"mean": -0.344, "standard_error": 0.061, "cells": 128, "mean_from_the_stack_with_no_layer": -0.079}, "r2SCAN": {"vacuum_step_hafnia_less_silica_eV": -0.799, "slab_gap_eV": 4.396, "highest_filled_state_shares": {"O": 0.95, "Si": 0.0, "Hf": 0.04, "Sc": 0.0, "La": 0.0}, "lowest_empty_state_shares": {"O": 0.39, "Si": 0.14, "Hf": 0.03, "Sc": 0.03, "La": 0.41}, "threshold_shift_V": -0.76, "largest_force_left_eV_per_angstrom": 0.106, "dopants": {"La": {"effective_coordination_number": 3.54, "oxygen_bond_angstrom": 2.356, "share_of_its_oxygens_on_Si": 0.57, "share_of_its_oxygens_on_Hf": 0.43}, "Sc": {"effective_coordination_number": 5.44, "oxygen_bond_angstrom": 2.116, "share_of_its_oxygens_on_Si": 0.35, "share_of_its_oxygens_on_Hf": 0.61}}, "Si_O_Si_bridges": 40, "oxygens_on_one_Si": 16, "O_O_bonds": 0}, "structure_from_the_learned_potentials": {"cell_angstrom": [10.5, 10.5, 29.0], "elements": "O O Si O O O O Si Si O O Si O O O Si O O Si Si Si O O Si O O O Si O O Si Si O O O O O Si Si O O O Si Si O O Si O O Si O O O O O O O O O Si O Si Si O O O O Si Si O O Si O Hf O Hf O Hf Hf O O Hf Hf O O O O Hf O O O O O O O Hf O Hf O Hf O Hf O O Hf O O Hf O O O Hf O Hf O O O O O Hf O O O Hf O O O O Hf Hf O Hf Hf Hf O O O Hf O O O O O Hf Sc O Sc O O O O La O O Sc Sc O O Sc La O Sc O O", "tags": "01110100010100111001001000001100110001001010111011101010000110101111011111221112112122221122211211111212211122222222111112111212122112122221122211111111111111111111", "positions_angstrom": [[2.293, 9.936, 7.208], [7.983, 0.352, 9.674], [0.222, 4.277, 14.929], [3.017, 5.496, 10.921], [10.026, 10.475, 7.414], [9.27, 8.036, 12.256], [7.614, 9.796, 6.105], [3.198, 8.731, 6.614], [0.568, 2.601, 8.682], [3.917, 8.786, 12.148], [9.346, 1.275, 5.317], [8.221, 4.525, 13.148], [1.461, 1.271, 8.689], [9.196, 4.045, 5.448], [7.228, 3.986, 14.316], [6.197, 6.498, 9.777], [6.112, 8.546, 16.282], [6.15, 9.936, 8.26], [1.002, 10.329, 8.108], [8.21, 1.72, 12.624], [3.392, 6.002, 7.49], [3.493, 7.612, 7.767], [7.674, 5.964, 12.682], [0.441, 7.893, 5.814], [5.853, 1.203, 6.299], [0.282, 7.858, 7.456], [1.754, 5.787, 7.557], [6.083, 5.442, 6.756], [7.691, 6.919, 10.279], [4.507, 4.481, 13.1], [0.398, 6.431, 8.266], [9.341, 2.633, 6.238], [5.686, 5.297, 10.769], [3.903, 3.32, 10.666], [2.081, 8.043, 5.542], [0.166, 2.857, 7.14], [4.703, 9.292, 6.132], [2.936, 4.286, 9.752], [6.062, 10.117, 6.644], [10.09, 9.16, 5.233], [8.1, 7.446, 18.087], [6.029, 2.026, 8.76], [4.794, 7.553, 16.286], [9.2, 10.286, 6.008], [0.191, 9.992, 9.755], [1.461, 3.766, 9.364], [5.262, 1.042, 13.42], [9.614, 5.577, 7.67], [8.633, 1.455, 14.17], [4.384, 4.674, 11.527], [9.84, 2.156, 9.637], [6.267, 6.156, 8.199], [1.294, 7.279, 17.784], [4.55, 5.86, 6.289], [5.525, 10.362, 10.644], [10.116, 6.56, 5.302], [7.469, 5.895, 5.983], [5.995, 3.833, 6.76], [8.076, 2.392, 7.217], [6.39, 0.513, 9.424], [6.608, 1.319, 12.531], [9.087, 5.544, 6.094], [9.485, 0.651, 10.168], [3.85, 4.76, 8.46], [5.409, 10.141, 14.269], [1.184, 9.853, 18.113], [5.223, 7.766, 10.067], [5.276, 8.849, 11.29], [6.465, 2.39, 7.242], [9.256, 0.763, 11.787], [0.518, 6.694, 9.816], [7.88, 7.357, 11.843], [6.362, 7.213, 19.901], [8.238, 0.756, 19.557], [4.673, 0.543, 21.758], [8.165, 1.805, 23.337], [7.006, 0.776, 16.089], [1.221, 6.01, 19.526], [3.134, 3.508, 18.106], [6.411, 2.956, 23.766], [1.228, 4.355, 18.102], [6.437, 3.447, 18.54], [9.911, 4.39, 22.234], [8.179, 2.252, 17.918], [4.673, 5.793, 21.752], [9.918, 0.514, 23.711], [1.162, 0.548, 21.753], [4.667, 7.052, 23.334], [10.134, 1.9, 19.388], [6.404, 3.63, 16.512], [9.921, 8.206, 23.764], [8.169, 8.521, 21.95], [4.67, 8.52, 21.945], [6.417, 9.92, 20.068], [9.866, 8.543, 16.048], [4.666, 1.805, 23.337], [6.388, 4.694, 20.157], [4.634, 6.073, 19.698], [3.382, 8.269, 15.882], [5.178, 4.309, 15.04], [6.633, 8.405, 12.186], [1.163, 1.805, 23.336], [9.698, 4.711, 13.734], [1.162, 3.272, 21.944], [1.164, 7.056, 23.33], [9.754, 3.563, 16.151], [9.87, 9.94, 20.099], [9.826, 3.582, 18.322], [6.422, 0.514, 23.708], [4.665, 3.267, 21.942], [2.915, 5.763, 23.696], [9.918, 9.642, 22.237], [8.161, 5.798, 21.753], [2.914, 4.386, 22.232], [8.163, 3.271, 21.946], [1.157, 5.796, 21.75], [5.084, 6.226, 15.462], [2.955, 4.635, 20.025], [4.699, 9.972, 18.062], [6.514, 8.638, 18.441], [2.973, 9.932, 20.1], [2.915, 8.203, 23.762], [0.888, 5.671, 15.365], [4.65, 0.782, 19.604], [9.958, 4.655, 20.07], [6.416, 5.763, 23.71], [4.684, 7.359, 17.931], [6.415, 8.204, 23.767], [7.912, 2.53, 15.797], [6.421, 9.638, 22.24], [8.173, 0.547, 21.755], [1.17, 0.558, 19.661], [8.208, 6.165, 19.667], [6.414, 4.39, 22.236], [6.467, 1.892, 19.853], [9.913, 2.957, 23.764], [2.915, 0.514, 23.704], [8.167, 7.053, 23.338], [2.914, 2.954, 23.762], [3.477, 3.626, 16.02], [8.143, 9.937, 18.08], [1.168, 8.522, 21.94], [9.912, 5.764, 23.706], [2.918, 9.638, 22.237], [2.828, 8.632, 18.356], [4.801, 2.08, 17.944], [2.89, 2.221, 14.527], [2.715, 1.885, 19.288], [5.135, 2.181, 14.61], [3.082, 0.542, 15.525], [8.3, 3.264, 12.098], [0.949, 8.038, 11.601], [10.029, 7.148, 19.722], [3.7, 1.004, 12.937], [9.911, 8.572, 18.175], [3.308, 9.53, 13.996], [2.9, 7.189, 19.813], [4.742, 4.697, 18.219], [4.979, 0.584, 16.298], [7.979, 9.462, 15.084], [1.565, 8.508, 13.798], [1.113, 7.577, 15.644], [8.142, 4.725, 18.278], [1.171, 3.097, 14.412]]}, "structure_after_r2SCAN": {"cell_angstrom": [10.5, 10.5, 29.0], "elements": "O O Si O O O O Si Si O O Si O O O Si O O Si Si Si O O Si O O O Si O O Si Si O O O O O Si Si O O O Si Si O O Si O O Si O O O O O O O O O Si O Si Si O O O O Si Si O O Si O Hf O Hf O Hf Hf O O Hf Hf O O O O Hf O O O O O O O Hf O Hf O Hf O Hf O O Hf O O Hf O O O Hf O Hf O O O O O Hf O O O Hf O O O O Hf Hf O Hf Hf Hf O O O Hf O O O O O Hf Sc O Sc O O O O La O O Sc Sc O O Sc La O Sc O O", "tags": "01110100010100111001001000001100110001001010111011101010000110101111011111221112112122221122211211111212211122222222111112111212122112122221122211111111111111111111", "positions_angstrom": [[2.293, 9.936, 7.208], [8.058, 0.292, 9.628], [0.686, 4.612, 14.685], [3.078, 5.56, 10.907], [10.026, 10.475, 7.414], [9.546, 8.171, 12.052], [7.614, 9.796, 6.105], [3.198, 8.731, 6.614], [0.568, 2.601, 8.682], [4.18, 8.861, 12.174], [9.346, 1.275, 5.317], [8.669, 4.716, 12.928], [1.461, 1.271, 8.689], [9.196, 4.045, 5.448], [7.679, 4.17, 14.087], [6.309, 6.59, 9.744], [6.698, 8.83, 16.073], [6.15, 9.936, 8.26], [1.002, 10.329, 8.108], [8.618, 1.924, 12.477], [3.392, 6.002, 7.49], [3.493, 7.612, 7.767], [7.999, 6.08, 12.439], [0.441, 7.893, 5.814], [5.853, 1.203, 6.299], [0.282, 7.858, 7.456], [1.754, 5.787, 7.557], [6.083, 5.442, 6.756], [7.832, 7.049, 10.106], [4.654, 4.569, 13.052], [0.398, 6.431, 8.266], [9.341, 2.633, 6.238], [5.787, 5.404, 10.747], [3.982, 3.401, 10.665], [2.081, 8.043, 5.542], [0.166, 2.857, 7.14], [4.703, 9.292, 6.132], [2.952, 4.306, 9.768], [6.062, 10.117, 6.644], [10.09, 9.16, 5.233], [8.691, 7.823, 17.9], [6.029, 2.026, 8.76], [5.355, 7.883, 16.063], [9.2, 10.286, 6.008], [0.261, 9.941, 9.673], [1.485, 3.745, 9.396], [5.687, 1.315, 13.26], [9.614, 5.577, 7.67], [9.109, 1.727, 14.01], [4.487, 4.764, 11.479], [9.818, 2.123, 9.566], [6.267, 6.156, 8.199], [1.872, 7.64, 17.604], [4.55, 5.86, 6.289], [5.666, 10.456, 10.682], [10.116, 6.56, 5.302], [7.469, 5.895, 5.983], [5.995, 3.833, 6.76], [8.076, 2.392, 7.217], [6.469, 0.53, 9.4], [7.012, 1.603, 12.355], [9.087, 5.544, 6.094], [9.57, 0.588, 10.088], [3.85, 4.76, 8.46], [5.822, 10.43, 14.111], [1.776, 10.226, 17.918], [5.354, 7.867, 10.039], [5.499, 8.925, 11.277], [6.465, 2.39, 7.242], [9.493, 0.781, 11.702], [0.567, 6.66, 9.813], [8.151, 7.497, 11.651], [6.932, 7.614, 19.686], [8.823, 1.142, 19.339], [5.273, 0.964, 21.546], [8.765, 2.226, 23.125], [7.483, 1.1, 15.931], [1.802, 6.391, 19.323], [3.696, 3.884, 17.928], [7.011, 3.377, 23.554], [1.797, 4.735, 17.885], [7.01, 3.827, 18.35], [10.511, 4.811, 22.023], [8.737, 2.615, 17.717], [5.273, 6.213, 21.54], [10.518, 0.935, 23.499], [1.762, 0.969, 21.542], [5.267, 7.473, 23.122], [10.728, 2.275, 19.132], [6.934, 3.978, 16.32], [10.521, 8.626, 23.552], [8.769, 8.942, 21.739], [5.27, 8.94, 21.734], [7.006, 10.316, 19.841], [10.412, 8.899, 15.919], [5.266, 2.226, 23.125], [6.991, 5.103, 19.943], [5.216, 6.462, 19.484], [3.94, 8.62, 15.685], [5.655, 4.606, 14.887], [6.9, 8.494, 12.07], [1.763, 2.226, 23.124], [10.129, 5.048, 13.506], [1.762, 3.693, 21.732], [1.764, 7.476, 23.119], [10.267, 3.9, 15.92], [10.458, 10.335, 19.888], [10.404, 3.963, 18.091], [7.022, 0.935, 23.497], [5.265, 3.687, 21.73], [3.515, 6.184, 23.484], [10.518, 10.063, 22.026], [8.761, 6.219, 21.542], [3.514, 4.806, 22.02], [8.763, 3.692, 21.734], [1.757, 6.217, 21.539], [5.604, 6.548, 15.227], [3.534, 5.03, 19.819], [5.267, 10.32, 17.857], [7.096, 9.009, 18.225], [3.568, 10.326, 19.891], [3.515, 8.624, 23.55], [1.359, 6.005, 15.106], [5.246, 1.147, 19.395], [10.538, 5.037, 19.847], [7.016, 6.184, 23.498], [5.244, 7.703, 17.708], [7.015, 8.625, 23.556], [8.409, 2.83, 15.627], [7.021, 10.059, 22.028], [8.773, 0.968, 21.543], [1.762, 0.948, 19.452], [8.786, 6.536, 19.454], [7.014, 4.81, 22.024], [7.055, 2.287, 19.666], [10.513, 3.377, 23.552], [3.515, 0.934, 23.492], [8.767, 7.473, 23.126], [3.514, 3.375, 23.55], [3.982, 3.954, 15.858], [8.734, 10.31, 17.87], [1.768, 8.943, 21.728], [10.512, 6.185, 23.494], [3.518, 10.059, 22.025], [3.417, 9.007, 18.164], [5.368, 2.446, 17.762], [3.372, 2.602, 14.295], [3.285, 2.27, 19.096], [5.609, 2.464, 14.453], [3.528, 0.932, 15.361], [8.825, 3.439, 11.914], [1.283, 7.911, 11.616], [10.613, 7.531, 19.538], [4.134, 1.305, 12.772], [10.49, 8.967, 18.035], [3.671, 9.865, 13.887], [3.486, 7.579, 19.618], [5.317, 5.06, 18.028], [5.444, 0.949, 16.099], [8.559, 9.79, 14.939], [1.924, 8.808, 13.701], [1.618, 7.892, 15.518], [8.719, 5.096, 18.054], [1.64, 3.461, 14.126]]}, "run_times": ["melt and quench of 2 cells with the learned potential PET-MAD, 64 runs (164 atoms): 1,986 to 5,424 s each on 4 vCPUs (AMD EPYC, Intel Xeon).", "r²SCAN relaxation, 128 runs (164 atoms): 110 to 802 s each on 16 vCPUs (AMD EPYC, Intel Xeon).", "HSE06 single point, 4 runs (164 atoms): 373 to 626 s each on 16 vCPUs (AMD EPYC, Intel Xeon)."]}